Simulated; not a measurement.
{"formula": "NiRu2", "space_group": "C2/c", "property": "plasma frequency and Fermi velocity", "method": {"name": "r²SCAN", "program": "The DFT code and BoltzTraP2 26.3.1", "known_error": "In our tests on 28 metals, its plasma frequencies missed the measured ones by 13% in the median and were mostly too high, most of all in the magnets Fe and FeSn, at 1.7 and 2.6 times the measured."}, "notes": ["BoltzTraP2 interpolated the bands from 5670 irreducible k-points. The sums over the Fermi surface are at 300 K, without spin–orbit coupling. The plasma frequency is Drude's, unscreened. All electrons are taken to have one mean free path λ, which isn't calculated. Correlations that make electrons heavier are left out.", "These are the figures of the magnetic order that is given, and can change much with that order."], "caution": "The crystal's structure or ground state is in some doubt; see the notes after the results.", "structure": {"cell": {"a": 7.854, "b": 4.537, "c": 5.034, "beta": 122.99}, "sites": [["Ni", "4e", 0, 0.083, 0.25], ["Ru", "8f", 0.1694, 0.4138, 0.7501]], "relaxed_in": "r²SCAN", "starting_structure": "a calculated one from the Alexandria database"}, "values": {"plasma_frequency_eV": 4.1, "rms_fermi_velocity_1e5_m_per_s": 2.81, "resistivity_times_mean_free_path_1e-16_ohm_m2": 9.43, "lowest_plasma_frequency_eV": 3.89, "highest_plasma_frequency_eV": 4.42, "resistivity_times_mean_free_path_along_best_axis_1e-16_ohm_m2": 7.95, "resistivity_times_mean_free_path_along_worst_axis_1e-16_ohm_m2": 10.4, "spin_polarisation_of_current_percent": 4}, "ground_state": {"method": "r²SCAN", "program": "dft", "energy_above_hull_meV_per_atom": 68, "magnetic_order": "ferromagnetic", "kind_of_order_is_decided_in_this_method": false}, "notes_on_the_results": {"notes": ["The plasma frequency is 4.42 eV at 19° from the normal to the ab plane, 3.97 along b and 3.89 at 19° from a, with a root mean square of 4.10.", "The resistivity times λ is 7.95 × 10⁻¹⁶ Ω m² at 3° from the normal to the ab plane and 10.4 across that direction, with a harmonic mean of 9.43.", "The mean plasma frequency is 2.95 eV for the majority spin and 2.84 eV for the minority spin, which add in squares. In these sums the two spins have 0.48 and 0.54 states per eV and atom, with root-mean-square velocities of 2.96 and 2.67 × 10⁵ m/s. With one relaxation time, the current's spin polarisation is 4%, in favour of the majority spin.", "The remaining notes are on the crystal's structure and ground state.", "The magnetic order is undecided, since the lowest states are too close to rank with confidence. DFT often gives a metal weak moments that the real one lacks, so this one's may not be real."]}, "run_times": {"this_property": ["r²SCAN single point with band energies, 17 runs (6 atoms, 1,152 k-points, spin-polarised): from 18 s (bands at 708 k-points) to 57 s (bands at 392 k-points) on 16 vCPUs, summing to 11 min.", "BoltzTraP2, band interpolation and Boltzmann transport, 3 runs (6 atoms, 13 bands): from 11 s (251 irreducible k-points) to 27 s (1,902 irreducible k-points) on 4 vCPUs (AMD EPYC), summing to 52 s.", "BoltzTraP2, band interpolation and Boltzmann transport (6 atoms, 13 bands, 5,670 irreducible k-points): 1.9 min on 32 vCPUs (AMD EPYC).", "Together these used 3.9 vCPU-hours."]}}